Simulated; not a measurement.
{"formula": "Ba5AuO", "space_group": "C2/c", "property": "relaxed structure and formation energy", "method": {"name": "r²SCAN", "program": "dft", "known_error": "On alloys and other crystals with few anions or none in our tests, it missed measured formation enthalpies by 0.05 eV per atom and volumes by 1.5% on average. Its competing phases and elements may have used any of our builds. Put on one zero, their energies agreed within 0.13 meV per atom in nine of ten, but about one magnetic run in fifty ended in another state."}, "notes": ["A learned potential took the relaxation's first steps, and DFT finished it. No distortion of lower symmetry was looked for, except any that an order of spins or orbitals brings, so the crystal may be unstable against one.", "The values with spin–orbit coupling rest on a further run, with no atom moved and the spins started along c. All the others leave it out.", "The hull is built from a list of measured and predicted phases of these elements, in the same method. Most of those were relaxed by a learned potential and then loosely by DFT, which in a few left the potential's cell as it was.", "In our tests the cohesive energies of 22 transition metals missed by 0.4 eV per atom on average, and a compound carries its elements' errors in proportion.", "The states at the Fermi level are averaged over about 0.1 eV.", "A label such as Ba1 counts that element's sites, in the structure's order.", "The formation energy is relative to bcc Ba, fcc Au and O₂ molecules.", "Our list of phases has no other structure of this formula, so none was compared."], "caution": "Some of these results are doubtful; see the notes after them.", "structure": {"cell": {"a": 12.233, "b": 11.428, "c": 12.099, "beta": 119.88}, "sites": [["Ba", "4e", 0, 0.6651, 0.25], ["Ba", "8f", 0.1012, 0.2867, 0.1615], ["Ba", "8f", 0.1637, 0.0338, 0.4314], ["Au", "4c", 0.25, 0.25, 0], ["O", "4e", 0, 0.1515, 0.25]], "relaxed_in": "r²SCAN", "before_relaxation": {"source": "a calculated one from the Alexandria database", "space_group": "C2/c", "cell": {"a": 12.319, "b": 11.323, "c": 12.198, "beta": 119.42}, "sites": [["Ba", "4e", 0, 0.6685, 0.25], ["Ba", "8f", 0.1022, 0.2944, 0.1609], ["Ba", "8f", 0.1612, 0.0361, 0.434], ["Au", "4c", 0.25, 0.25, 0], ["O", "4e", 0, 0.1567, 0.25]]}}, "values": {"formation_energy_eV_per_atom": -1.01, "energy_above_hull_meV_per_atom": 36, "cohesive_energy_eV_per_atom": 3.36, "band_gap_eV": 0.0, "states_at_fermi_level_per_eV_per_atom": 0.7, "unenhanced_sommerfeld_coefficient_mJ_per_K2_per_mol_of_atoms": 1.66, "density_g_per_cm3": 4.07, "volume_Å3_per_atom": 52.38, "magnetic_order": "ferromagnetic", "kind_of_order_is_decided_in_this_method": false, "net_moment_μB_per_formula_unit": 0.25, "formation_energy_with_spin_orbit_eV_per_atom": -1.009, "band_gap_with_spin_orbit_eV": 0.0, "states_at_fermi_level_with_spin_orbit_per_eV_per_atom": 0.75, "dimensions_of_bonding": 3, "is_polar": false, "nearest_neighbours_Å": {"Ba–O": 2.5, "Ba–Au": 3.2}, "neighbours": {"Ba1": "2 Au at 3.20 Å (145° apart)", "Ba2": "1 O at 2.53 Å and 1 Au at 3.29 Å (O–Ba–Au 135°)", "Ba3": "1 O at 2.50 Å and 1 Au at 3.38 Å (O–Ba–Au 138°)", "Au": "6 Ba (2 at 3.20, 2 at 3.29 and 2 at 3.38 Å) [octahedron, angles 86 to 94°]", "O": "4 Ba (2 at 2.50 and 2 at 2.53 Å) [OBa₄ tetrahedron, angles 105 to 115°]"}, "lowest_mixture_of_other_formulas": [{"formula": "Ba3Au", "space_group": "P6_322", "share_of_atoms": 0.571, "formation_energy_eV_per_atom": -0.436, "structure_is_from": "our own calculations"}, {"formula": "Ba2O", "space_group": "Ibam", "share_of_atoms": 0.429, "formation_energy_eV_per_atom": -1.86, "structure_is_from": "our own calculations"}], "energy_above_that_mixture_meV_per_atom": 36}, "notes_on_the_results": {"notes": ["The relaxed crystal is itself among the listed phases, one from Alexandria.", "The magnetic order is undecided, since no order with opposed spins was tried. DFT often gives a metal weak moments that the real one lacks, so this one's may not be real."]}, "run_times": {"relaxation_and_ground_state": ["The learned potential PET-MAD, first guess at the structure, which DFT may not use (14 atoms): 11 s on 4 vCPUs (AMD EPYC).", "r²SCAN single point, 2 runs (14 atoms): 19 s (45 k-points, light settings) and 95 s (18 k-points, spin-polarised) on 4 vCPUs (AMD EPYC).", "r²SCAN single point, 2 runs (14 atoms, 45 k-points, spin-polarised, light settings): 26 to 37 s each on 16 vCPUs (AMD EPYC).", "r²SCAN relaxation, 4 runs (14 atoms): from 24 s (63 k-points, 5 steps) to 2.9 min (63 k-points, spin-polarised, 6 steps) on 16 vCPUs (AMD EPYC), summing to 6.1 min.", "r²SCAN single point with band energies (14 atoms, 128 k-points, bands at 89 k-points, spin-polarised): 2.9 min on 16 vCPUs (AMD EPYC).", "r²SCAN single point with density of states (14 atoms, 32 k-points, 256-point k-mesh for the density of states, spin-polarised): 72 s on 16 vCPUs (AMD EPYC).", "r²SCAN+SOC single point with density of states (14 atoms, 32 k-points, 256-point k-mesh for the density of states): 4.2 min on 16 vCPUs (AMD EPYC).", "Together these used 4.3 vCPU-hours."]}}